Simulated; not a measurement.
{"formula": "Zn3Co2Fe12O24", "space_group": "Imm2", "property": "effective masses", "method": {"name": "r²SCAN+U without spin–orbit coupling or phonons, as the bare bands' conductivity masses, averaged over each edge's carriers at 300 K", "program": "The DFT code and BoltzTraP2 26.3.1"}, "notes": ["A carrier's mass is the harmonic mean over directions.", "The distance to the next band is the least at one k-point, among the states within 0.1 eV of the edge.", "A density-of-states mass is that of one band with both spins which would hold as many carriers.", "The moments are held in their order, which a real crystal may have lost at 300 K. Another order, even of nearly the same energy, can halve or double a heavy mass.", "Values are capped at 50 mₑ. A heavier mass is only rough, and the interpolation's noise can make it far too light.", "The calculated cell is nearly 3 copies of a smaller one. That folds the bands, so the next band can be the same one, brought from another wavevector.", "These masses can depend strongly on the U, and with the same U two codes differed by a quarter in one of our tests. Real carriers in such a crystal may hop as small polarons, which are left out.", "The remaining notes are on the crystal's structure and ground state.", "In our tests on oxides, the gap in r²SCAN with a U missed measured ones by 0.5 eV on average, and was about as often too wide as too narrow.", "r²SCAN+U can choose the wrong magnetic order, or give one to a crystal that really has none."], "caution": "Some of these results are doubtful; see the notes after them.", "structure": {"cell": {"a": 5.978, "b": 17.949, "c": 8.401}, "sites": [["Zn", "2a", 0, 0, 0], ["Zn", "4d", 0, 0.3357, 0.0058], ["Co", "4d", 0, 0.1671, 0.2538], ["Fe", "4c", 0.2529, 0, 0.3775], ["Fe", "4d", 0, 0.0801, 0.6301], ["Fe", "4d", 0, 0.2488, 0.6305], ["Fe", "4d", 0, 0.4177, 0.6239], ["Fe", "8e", 0.2503, 0.1662, 0.8772], ["O", "4c", 0.2161, 0, 0.6], ["O", "4c", 0.2711, 0, 0.134], ["O", "4d", 0, 0.0787, 0.3678], ["O", "4d", 0, 0.0908, 0.8684], ["O", "4d", 0, 0.2438, 0.8705], ["O", "4d", 0, 0.2527, 0.3839], ["O", "4d", 0, 0.4015, 0.397], ["O", "4d", 0, 0.4228, 0.8639], ["O", "8e", 0.2268, 0.1665, 0.6367], ["O", "8e", 0.2369, 0.3308, 0.6257]], "relaxed_in": "r²SCAN+U (U = 2.3 eV on Co and 2.5 eV on Fe)", "starting_structure": "a calculated one from the Materials Project"}, "values": {"electron_mass_mₑ": 8.2, "electron_masses_by_direction_mₑ": {"along a": 2.9, "along c": "over 50", "along b": "over 50"}, "electron_density_of_states_mass_mₑ": 6.0, "effective_density_of_conduction_states_at_300_K_per_cm3": 3.7e+20, "distance_to_the_next_conduction_band_of_its_spin_eV": 0.0, "distance_to_the_conduction_bottom_of_the_other_spin_eV": 1.02, "hole_mass_mₑ": 6.0, "hole_masses_by_direction_mₑ": {"along a": 4.3, "along c": 4.6, "along b": 19}, "hole_density_of_states_mass_mₑ": 4.4, "effective_density_of_valence_states_at_300_K_per_cm3": 2.3e+20, "distance_to_the_next_valence_band_of_its_spin_eV": 0.0, "distance_to_the_valence_top_of_the_other_spin_eV": 0.19}, "ground_state": {"method": "r²SCAN+U", "program": "dft", "energy_above_hull_meV_per_atom": 80, "magnetic_order": "ferrimagnetic"}, "notes_on_the_results": {"notes": ["Electrons: 2.89 mₑ along a, 54 along c and 320 along b, with a harmonic mean of 8.17. Their density-of-states mass, that of one band with both spins which would hold as many carriers as all their valleys do, is 5.97 mₑ. At the edge's own wavevector, the next band of its spin lies 0.07 eV higher. Among the states within 0.1 eV of the edge, that vertical distance falls to zero. The other spin's edge lies about 1.02 eV higher.", "The gap of these bands, 0.63 eV, is well under HSE06's, 2.01, but HSE06 can overstate the gaps of such compounds, so either may be the nearer."], "on_the_method": {"known_error": "We have no test on magnets or on bands as narrow as its electrons' and holes', whose masses depend strongly on the functional and the U, and whose real carriers often hop as small polarons."}}, "run_times": {"this_property": ["r²SCAN+U single point with band energies, 9 runs (41 atoms, 120 k-points, spin-polarised): from 74 s (bands at 1 k-point) to 9.8 min (bands at 160 k-points) on 16 vCPUs (Intel Xeon), summing to 38 min.", "BoltzTraP2, band interpolation and Boltzmann transport (41 atoms, 12 bands, 270 irreducible k-points): 6 s on 4 vCPUs (Intel Xeon).", "Together these used 10 vCPU-hours."]}}